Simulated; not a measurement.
{"formula": "IrP3O9", "space_group": "Cc", "property": "orbital make-up of the electronic states", "method": {"name": "r²SCAN, with Löwdin's projections of the states", "program": "our DFT code", "known_error": "In our tests on 61 crystals, our DFT code and VASP agreed within 0.05 eV on a centre and 1 point on a share nine times in ten, but another choice of orbitals often changes a share by 10 to 60% of itself, and typically moves a centre by 0.1 eV, or by 0.3 for an early metal's d and 0.7 for a metal's p."}, "notes": ["Our DFT code projects the states on free atoms' orbitals, made orthogonal by Löwdin's method, and our own script averages over energy, so counts and shares are approximate.", "A shell's centre is the mean energy of the middle 80% of its filled states, over all its element's atoms, and its marks are the means around their 10% and 90% points. Its count includes its share of the bonds, so a formally empty shell has one too.", "Energies are from the valence-band top, and states are counted down to −12 eV. A shell may have gaps between its marks, so its centre is a mean and needn't be a level. Weight in a distant band can pull a mark far out, and the centre too.", "The shares of the highest filled and the lowest empty state are means over any states that are degenerate with them. Those within 0.3 eV can differ, since a flatter band nearby can outweigh that state.", "The rest of the states lies in shells that aren't named, such as most elements' outer s, or in no orbital, as between the atoms. Most metals' empty p shells aren't projected on, so their neighbours' counts and shares take in part of that weight.", "These states are calculated without spin–orbit coupling, which would split Ir 5d.", "The remaining notes are on the crystal's structure and ground state.", "A crystal with this formula and space group has been made, but this one began from another, predicted structure, and needn't have the same arrangement of atoms.", "In our tests on compounds of Rh, Ir, Pd, Pt or Au with oxygen or a halogen, the gap in r²SCAN was typically 30 to 50% narrower than HSE06's, which may itself be too wide.", "With spin–orbit coupling a gap in r²SCAN is usually too narrow, so it needn't be nearer the real one than the gap without."], "caution": "Some of these results are doubtful; see the notes after them.", "structure": {"cell": {"a": 13.112, "b": 6.528, "c": 9.347, "beta": 126.61}, "sites": [["Ir", "4a", 0, 0.2416, 0], ["P", "4a", 0.1365, 0.1012, 0.8199], ["P", "4a", 0.245, 0.4482, 0.7406], ["P", "4a", 0.3625, 0.0889, 0.6785], ["O", "4a", 0.0243, 0.1134, 0.8237], ["O", "4a", 0.1196, 0.0249, 0.1742], ["O", "4a", 0.1539, 0.417, 0.087], ["O", "4a", 0.1716, 0.3241, 0.798], ["O", "4a", 0.2623, 0.0384, 0.0056], ["O", "4a", 0.2853, 0.2893, 0.6539], ["O", "4a", 0.355, 0.4603, 0.4104], ["O", "4a", 0.3905, 0.0207, 0.3383], ["O", "4a", 0.4741, 0.1402, 0.6799]], "relaxed_in": "r²SCAN", "starting_structure": "a calculated one from the Alexandria database"}, "values": {"filled_shells": {"Ir 5d": {"electrons_per_atom": 7.0, "centre_eV": -2.04, "lower_mark_eV": -7.7, "upper_mark_eV": -0.2}, "P 3p": {"electrons_per_atom": 0.9, "centre_eV": -7.61, "lower_mark_eV": -11.1, "upper_mark_eV": -3.7}, "O 2p": {"electrons_per_atom": 4.7, "centre_eV": -5.39, "lower_mark_eV": -8.9, "upper_mark_eV": -3.0}}, "shares_within_0.3_eV_of_the_valence_band_top_percent": {"Ir 5d": 71, "O 2p": 26, "P 3p": 2, "the rest": 2}, "shares_within_0.3_eV_of_the_conduction_band_bottom_percent": {"Ir 5d": 61, "O 2p": 18, "P 3p": 5, "the rest": 16}, "shares_of_the_highest_filled_state_percent": {"Ir 5d": 67, "O 2p": 30, "P 3p": 1, "the rest": 2}, "shares_of_the_lowest_empty_state_percent": {"Ir 5d": 60, "O 2p": 16, "P 3p": 3, "the rest": 21}}, "ground_state": {"method": "r²SCAN", "program": "our DFT code", "energy_above_hull_meV_per_atom": 16, "magnetic_order": "none"}, "notes_on_the_results": {"notes": ["What a shell has below the lowest energy that is counted, as in the 2s bands of N, O and F, is left out, so its count can be short. That limit may run through a band here, so the marks and centres of P 3p may depend on it.", "The remaining notes are on the crystal's structure and ground state.", "The crystal lies 16 meV per atom above another structure of this formula, one from the Materials Project in space group P-1."]}, "run_times": {"this_property": ["Our DFT code, r²SCAN single point with density of states (26 atoms, 5×5×5 k-mesh, 10×10×10 k-mesh for the density of states): 2.7 min on 16 vCPUs (AMD EPYC)."]}}